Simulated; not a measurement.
{"formula": "USbS4", "space_group": "P2/m", "property": "altermagnetism and spin splitting", "method": {"name": "r²SCAN+rVV10", "program": "dft", "known_error": "Its classing of a given order agreed with a second analysis for all 137 antiferromagnets in our tests, so it is as sure as the calculated order and structure."}, "notes": ["The values leave out spin–orbit coupling.", "The remaining notes are on the crystal's structure and ground state.", "A partly filled 5f shell has several states in r²SCAN, and a calculation can end in one that is up to 0.1 eV per atom above the lowest, with another gap and another ranking of the magnetic orders.", "The moments on uranium are the spins alone, without the orbital moment, which opposes the spin and is usually as large or larger. The real moments on uranium, and their order, may be quite different, or they may vanish.", "r²SCAN puts the filled 5f levels of uranium too high and the empty ones too low, so the real gap may be much wider than r²SCAN's.", "With spin–orbit coupling a gap in r²SCAN+rVV10 is usually too narrow, so it needn't be nearer the real one than the gap without.", "r²SCAN+rVV10 can choose the wrong magnetic order, or give one to a crystal that really has none."], "values": {"is_altermagnet": false, "largest_spin_moment_within_a_sphere_μB": 1.22}, "structure": {"cell": {"a": 5.767, "b": 3.973, "c": 6.85, "beta": 90.55}, "sites": [["U", "1a", 0, 0, 0], ["Sb", "1f", 0, 0.5, 0.5], ["S", "2m", 0.2433, 0, 0.3187], ["S", "2n", 0.241, 0.5, 0.8435]], "relaxed_in": "r²SCAN+rVV10", "starting_structure": "a calculated one from the Alexandria database"}, "ground_state": {"method": "r²SCAN+rVV10", "program": "dft", "energy_above_hull_meV_per_atom": 75, "magnetic_order": "antiferromagnetic"}, "notes_on_the_results": {"notes": ["In the calculated order, spins are opposed in all of the U–U pairs at 3.97 Å. The real crystal's pattern can be another.", "It isn't an altermagnet, since a translation takes one spin's atoms to the other's, which makes the two spins' bands the same at every k-point. None of the orders that were searched is one."]}}